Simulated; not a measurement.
{"formula": "CaRh6As4", "space_group": "P-6m2", "property": "phonon spectrum", "method": {"name": "harmonic phonons by finite displacements in r²SCAN", "program": "The DFT code for the forces and phonopy 4.13 for the interpolation, with our own scripts for the force constants and sums", "known_error": "In our tests on crystals that r²SCAN makes metals without moments, the entropy at 298 K was typically 2% from the measured one and at worst 13% too low (13 crystals), the highest optical frequency at Γ, without any longitudinal shift, typically 4% and at worst 14% (14), and the zone's boundary wasn't tested."}, "notes": ["The force constants are from frozen waves at 6 distinct wavevectors, on a superlattice that is at least 14 Å across.", "The electrons are smeared by 0.15 eV, which weakens any anomaly that comes from the Fermi surface.", "The sums over the modes are given whether or not the crystal survives to each temperature, and leave out anharmonicity, thermal expansion and the electrons' part.", "The k-points can move a metal's low modes far: in our tests a denser mesh raised one by half in one metal, and made a large imaginary one real in another.", "An instability that the Fermi surface causes between the calculated wavevectors could be missed, as could a weak one to a uniform strain.", "The Debye temperature is that of a Debye spectrum with the same mean frequency, and can lie far from the usual one, which rests on the sound waves.", "The dispersion's lines are in the reciprocal axes of the conventional cell, and run from Γ up to the wave that doubles the primitive cell. A point with * is interpolated, which is least sure for the lowest branches, and can make a real mode imaginary."], "structure": {"cell": {"a": 7.229, "c": 3.772}, "sites": [["Ca", "1a", 0, 0, 0], ["Rh", "3j", 0.5347, 0.4653, 0], ["Rh", "3k", 0.1999, 0.8001, 0.5], ["As", "1c", "1/3", "2/3", 0], ["As", "3k", 0.8118, 0.1882, 0.5]], "relaxed_in": "r²SCAN", "starting_structure": "a measured one from the Crystallography Open Database"}, "values": {"has_imaginary_modes": false, "highest_frequency_cm-1": 269, "optical_frequencies_at_gamma_cm-1": [48, 91, 91, 119, 119, 128, 130, 130, 137, 143, 143, 160, 160, 179, 179, 180, 180, 182, 188, 206, 214, 214, 226, 229, 229, 235, 237, 252, 266, 266], "frequencies_at_zone_boundary_cm-1": {"M": [41, 58, 77, 78, 81, 93, 110, 126, 133, 136, 136, 138, 147, 150, 159, 161, 169, 171, 182, 185, 186, 188, 195, 207, 211, 224, 226, 230, 237, 245, 247, 262, 268], "L": [71, 81, 97, 103, 105, 117, 123, 124, 132, 133, 142, 143, 145, 150, 151, 156, 160, 162, 169, 184, 197, 200, 211, 212, 215, 216, 226, 239, 243, 251, 256, 257, 260], "A": [81, 81, 81, 98, 98, 115, 115, 120, 126, 126, 130, 139, 139, 153, 153, 159, 164, 168, 168, 170, 186, 200, 200, 218, 218, 228, 228, 235, 246, 251, 251, 255, 266]}, "dispersion_cm-1": {"(ζ, 0, 0)": {"ζ = 0": [0, 0, 0, 48, 91, 91, 119, 119, 128, 130, 130, 137, 143, 143, 160, 160, 179, 179, 180, 180, 182, 188, 206, 214, 214, 226, 229, 229, 235, 237, 252, 266, 266], "ζ = 1/4*": [30, 38, 64, 71, 84, 86, 107, 123, 125, 134, 135, 140, 147, 147, 158, 166, 167, 178, 182, 182, 188, 195, 197, 203, 213, 224, 227, 232, 237, 242, 250, 264, 267], "ζ = 1/2": [41, 58, 77, 78, 81, 93, 110, 126, 133, 136, 136, 138, 147, 150, 159, 161, 169, 171, 182, 185, 186, 188, 195, 207, 211, 224, 226, 230, 237, 245, 247, 262, 268]}, "(ζ, ζ, 0)": {"ζ = 0": [0, 0, 0, 48, 91, 91, 119, 119, 128, 130, 130, 137, 143, 143, 160, 160, 179, 179, 180, 180, 182, 188, 206, 214, 214, 226, 229, 229, 235, 237, 252, 266, 266], "ζ = 1/3*": [47, 66, 77, 85, 85, 87, 101, 123, 132, 135, 147, 150, 152, 156, 157, 157, 160, 167, 172, 184, 186, 193, 194, 210, 221, 222, 224, 227, 237, 239, 253, 260, 269], "ζ = 1/2": [41, 58, 77, 78, 81, 93, 110, 126, 133, 136, 136, 138, 147, 150, 159, 161, 169, 171, 182, 185, 186, 188, 195, 207, 211, 224, 226, 230, 237, 245, 247, 262, 268]}, "(0, 0, ζ)": {"ζ = 0": [0, 0, 0, 48, 91, 91, 119, 119, 128, 130, 130, 137, 143, 143, 160, 160, 179, 179, 180, 180, 182, 188, 206, 214, 214, 226, 229, 229, 235, 237, 252, 266, 266], "ζ = 1/4": [54, 54, 71, 102, 106, 106, 115, 115, 122, 122, 126, 137, 139, 139, 155, 155, 171, 171, 173, 178, 203, 204, 204, 216, 218, 218, 222, 222, 250, 252, 256, 258, 258], "ζ = 1/2": [81, 81, 81, 98, 98, 115, 115, 120, 126, 126, 130, 139, 139, 153, 153, 159, 164, 168, 168, 170, 186, 200, 200, 218, 218, 228, 228, 235, 246, 251, 251, 255, 266]}}, "density_of_states": {"bin_width_cm-1": 20, "percent_of_modes": [0, 0, 2, 5, 7, 6, 12, 14, 12, 8, 10, 9, 11, 3]}, "mean_frequency_cm-1": 168, "mean_frequency_by_element_cm-1": {"Ca": 186, "Rh": 148, "As": 192}, "debye_temperature_of_the_mean_frequency_K": 321, "widest_gap_cm-1": 0, "zero_point_energy_meV_per_atom": 31.2, "vibrational_free_energy_meV_per_atom": {"50 K": 31, "100 K": 27, "200 K": 9, "298 K": -20, "600 K": -151, "1000 K": -386}, "vibrational_entropy_J_per_K_mol_atoms": {"50 K": 2.7, "100 K": 10.4, "200 K": 23.7, "298 K": 32.8, "600 K": 49.7, "1000 K": 62.3}, "isochoric_heat_capacity_J_per_K_mol_atoms": {"50 K": 6.4, "100 K": 15.7, "200 K": 21.9, "298 K": 23.5, "600 K": 24.6, "1000 K": 24.8}, "isochoric_specific_heat_at_298_K_J_per_g_K": 0.27, "mean_on_site_force_constant_N_per_m": {"Ca": 87, "Rh": 150, "As": 177}, "rms_displacement_along_one_axis_at_298_K_Å": {"Ca": 0.088, "Rh": 0.075, "As": 0.068}, "rms_displacement_along_one_axis_at_0_K_Å": {"Ca": 0.05, "Rh": 0.036, "As": 0.037}, "rms_displacement_by_axis_at_298_K_Å": {"Ca": {"c": 0.077, "perpendicular to c": 0.093}, "Rh": {"c": 0.081, "perpendicular to c": 0.072}, "As": {"c": 0.07, "perpendicular to c": 0.067}}}, "ground_state": {"method": "r²SCAN", "program": "dft", "energy_above_hull_meV_per_atom": 0, "magnetic_order": "none"}, "notes_on_the_results": {"notes": ["The zone's boundary is listed only where a wave doubles the cell. The softest mode there has 81% of its kinetic energy on Rh and 18% on As, and moves the atoms mostly along c. Rh moves furthest.", "The spectrum has no gap wider than 6 cm⁻¹."]}, "run_times": {"this_property": ["r²SCAN single point (11 atoms, 768 k-points): 41 s on 4 vCPUs (AMD EPYC).", "r²SCAN single point, 50 runs: from 33 s (11 atoms, 768 k-points) to 3.7 min (44 atoms, 192 k-points) on 16 vCPUs, summing to 91 min.", "phonopy, phonon spectrum and thermal properties from given force constants (11 atoms): 2 s on 4 vCPUs (Intel Xeon).", "phonopy, phonon density of states from given force constants (11 atoms): 2 s on 4 vCPUs (Intel Xeon).", "phonopy, phonon dispersion from given force constants (11 atoms): 1 s on 4 vCPUs (Intel Xeon).", "Together these used 24 vCPU-hours."]}}